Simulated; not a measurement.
{"material": "amorphous Ta₀.₉Si₀.₁O₂.₄₅ on GaN", "family": "amorphous insulators on GaN and silicon carbide", "design": {"channel": "GaN", "host": "Ta", "guest": "Si", "share": 0.1, "nitrogen": 0}, "what": "one cell of amorphous Ta₀.₉Si₀.₁O₂.₄₅", "formula": "Ta26O71Si3", "method": "Quenched from the melt with the learned potential PET-MAD, which also gave the vibrations, and relaxed with its cell in r²SCAN (our DFT code). The gap with vibrations is from one snapshot, so its difference from the gap at rest is noisy. A gap is at Γ. It passes over one filled level for every 20 anions, and up to as many empty ones that are spread over fewer than ten atoms. The optical permittivity is from r²SCAN in VASP.", "check_against_measurements": {"summary": "Barriers for holes were compared with 18 photoemission values from three groups, mostly of simple oxides on GaN. A change of insulator within one group's values was 0.63 eV off, against 1.03 eV for predicting no change, but among the metal oxides alone it was hardly better than predicting no change. Barriers for electrons failed the same check (1.6 eV off, no better than no change), and oxynitrides, the interface's own dipole and the other properties are unchecked.", "properties": {"barrier for holes": {"bar": "missed, with an error in a change of 0.63 eV, where 0.5 was allowed and predicting no change gives 1.03", "least_change_taken_as_resolved": "0.65 eV"}}, "failed": {"barrier for electrons": "an error in a change of 1.63 eV, against a bar of 0.50 and 1.60 for predicting no change"}}, "known_limit": "Against 12 measured cases on GaN and SiC, ten of this method's conduction edges were within about 0.8 eV, as often high as low. MgO's was about 3 eV too low, and that of an oxide of Al and Ti 1.5 eV too high. So a change in the barrier for electrons between insulators was no better than predicting none.", "caveats": ["By our own rule, a cell is partly crystallised if its cations' strongest Bragg peak is over half a perfect crystal's. Glassy ones have 0.15 to 0.4 of it, and some lie between.", "The hybrid's gaps of these glasses can miss those of real films by about 2 eV either way. Silica's is 9.9 eV against a measured 8.9 (Afanas'ev and Stesmans, 2000), and MgO's barriers on GaN are 2.3 eV for holes and 0.1 for electrons, against a measured 1.2 and 2.8 (Supardan and colleagues, 2019)."], "quench_ps": 14.7, "partly_crystallised": false, "density_g_cm3": 5.889, "optical_permittivity_zz": 3.378, "gap_ev": {"r2scan": 3.999, "hse06": 5.053, "dielectric_dependent_pbe0": 6.253, "dielectric_dependent_pbe0_with_vibrations": 6.063}, "cations": {"Si": {"anions_around": 4.0, "median_bond_angstrom": 1.624}, "Ta": {"anions_around": 5.231, "median_bond_angstrom": 1.93}}, "largest_force_left_ev_angstrom": 0.051, "structure_from_learned_potential": {"lattice_angstrom": [[11.838, 0.0, 0.0], [0.0, 11.838, 0.0], [0.0, 0.0, 11.838]], "sites_fractional": [["O", 0.4168, 0.0432, 0.1018], ["Ta", 0.3964, 0.4861, 0.0898], ["Ta", 0.428, 0.1826, 0.0093], ["O", 0.5471, 0.6306, 0.6535], ["Ta", 0.4436, 0.9062, 0.8107], ["O", 0.2578, 0.1634, 0.998], ["O", 0.3413, 0.6525, 0.4432], ["Ta", 0.4672, 0.7278, 0.3858], ["O", 0.0557, 0.1517, 0.9884], ["O", 0.4178, 0.0068, 0.6953], ["Ta", 0.8163, 0.4273, 0.9633], ["O", 0.7768, 0.6945, 0.639], ["O", 0.501, 0.8212, 0.501], ["O", 0.7347, 0.8282, 0.4655], ["O", 0.3018, 0.5394, 0.9698], ["Ta", 0.4979, 0.935, 0.1805], ["O", 0.1412, 0.3833, 0.1069], ["O", 0.9824, 0.439, 0.2874], ["Ta", 0.943, 0.6688, 0.5822], ["O", 0.3339, 0.2172, 0.6495], ["O", 0.5961, 0.8572, 0.7039], ["Ta", 0.8575, 0.9434, 0.4948], ["O", 0.3108, 0.9496, 0.8984], ["O", 0.7656, 0.0336, 0.9174], ["O", 0.4106, 0.7476, 0.8231], ["O", 0.2053, 0.3374, 0.8429], ["O", 0.5988, 0.2586, 0.3275], ["O", 0.9878, 0.3723, 0.9227], ["O", 0.1793, 0.1137, 0.7766], ["Ta", 0.2362, 0.5489, 0.5286], ["O", 0.3006, 0.514, 0.2051], ["O", 0.0932, 0.6278, 0.5426], ["O", 0.8982, 0.0177, 0.0977], ["O", 0.7836, 0.3464, 0.2334], ["O", 0.631, 0.0891, 0.7296], ["O", 0.4561, 0.1656, 0.8615], ["Ta", 0.1988, 0.2781, 0.6928], ["O", 0.9008, 0.9585, 0.3459], ["Ta", 0.7957, 0.4055, 0.6559], ["O", 0.3884, 0.3349, 0.0339], ["O", 0.3948, 0.4696, 0.5519], ["O", 0.0515, 0.2321, 0.6456], ["O", 0.7944, 0.5778, 0.9016], ["Ta", 0.623, 0.1183, 0.3972], ["Ta", 0.7491, 0.6914, 0.3426], ["O", 0.9902, 0.7241, 0.7447], ["O", 0.5081, 0.5971, 0.0558], ["Ta", 0.5055, 0.4704, 0.6567], ["Ta", 0.495, 0.1605, 0.6815], ["O", 0.9518, 0.8246, 0.5497], ["Ta", 0.1311, 0.4948, 0.2401], ["O", 0.5319, 0.0156, 0.3227], ["O", 0.5702, 0.2085, 0.0877], ["Ta", 0.6312, 0.3241, 0.1805], ["O", 0.0953, 0.6303, 0.2006], ["O", 0.762, 0.8095, 0.8555], ["Ta", 0.1161, 0.3077, 0.9741], ["O", 0.8244, 0.259, 0.5979], ["O", 0.6825, 0.4112, 0.0396], ["O", 0.9757, 0.0521, 0.5392], ["O", 0.7826, 0.5605, 0.2599], ["O", 0.9286, 0.1399, 0.8121], ["Ta", 0.6364, 0.7442, 0.5915], ["Ta", 0.3185, 0.62, 0.8301], ["O", 0.8265, 0.2526, 0.0104], ["O", 0.654, 0.9432, 0.1495], ["Si", 0.7891, 0.7089, 0.9441], ["O", 0.9113, 0.5062, 0.6346], ["Ta", 0.0394, 0.7711, 0.8808], ["Ta", 0.8871, 0.1208, 0.9686], ["O", 0.8699, 0.6468, 0.4394], ["Si", 0.5756, 0.7045, 0.1037], ["Ta", 0.1846, 0.0464, 0.9092], ["Ta", 0.803, 0.9673, 0.2132], ["O", 0.896, 0.4796, 0.0916], ["O", 0.6647, 0.4578, 0.5936], ["O", 0.8264, 0.987, 0.6829], ["O", 0.193, 0.4097, 0.6102], ["Ta", 0.7078, 0.9549, 0.7911], ["O", 0.4941, 0.8109, 0.0757], ["O", 0.9228, 0.7331, 0.9824], ["Ta", 0.9197, 0.1424, 0.6533], ["O", 0.1866, 0.4857, 0.393], ["O", 0.7995, 0.8025, 0.244], ["O", 0.7782, 0.3756, 0.8064], ["O", 0.067, 0.9287, 0.9016], ["Si", 0.8643, 0.4559, 0.2235], ["O", 0.7415, 0.0967, 0.2755], ["O", 0.4286, 0.5047, 0.7924], ["O", 0.5181, 0.4275, 0.1963], ["O", 0.256, 0.6116, 0.6884], ["O", 0.588, 0.7024, 0.2438], ["O", 0.5347, 0.3159, 0.6996], ["O", 0.5626, 0.9502, 0.8946], ["O", 0.1776, 0.7035, 0.8929], ["O", 0.6992, 0.7135, 0.0469], ["O", 0.7407, 0.0607, 0.4917], ["O", 0.412, 0.836, 0.2825], ["O", 0.6145, 0.6515, 0.4394], ["O", 0.5292, 0.1498, 0.5269]]}, "structure_after_r2scan": {"lattice_angstrom": [[11.701, 0.171, 0.216], [0.171, 11.955, 0.212], [0.216, 0.212, 11.953]], "sites_fractional": [["O", 0.4114, 0.0475, 0.1042], ["Ta", 0.3951, 0.4871, 0.0856], ["Ta", 0.4263, 0.1864, 0.0087], ["O", 0.5463, 0.6335, 0.6493], ["Ta", 0.4438, 0.9073, 0.8133], ["O", 0.2531, 0.1661, 0.9984], ["O", 0.3438, 0.6501, 0.4409], ["Ta", 0.4696, 0.7305, 0.3877], ["O", 0.0513, 0.15, 0.9908], ["O", 0.4174, 0.0149, 0.7041], ["Ta", 0.8196, 0.4265, 0.9638], ["O", 0.7773, 0.696, 0.6403], ["O", 0.4981, 0.8207, 0.5022], ["O", 0.7366, 0.8308, 0.4661], ["O", 0.3032, 0.5433, 0.9664], ["Ta", 0.493, 0.9378, 0.1832], ["O", 0.1385, 0.3775, 0.1107], ["O", 0.9783, 0.4214, 0.2888], ["Ta", 0.9444, 0.674, 0.5868], ["O", 0.3381, 0.2271, 0.6532], ["O", 0.5993, 0.861, 0.7032], ["Ta", 0.8585, 0.9476, 0.4882], ["O", 0.3118, 0.9501, 0.9082], ["O", 0.767, 0.0298, 0.912], ["O", 0.4067, 0.7509, 0.8138], ["O", 0.202, 0.3381, 0.8437], ["O", 0.5877, 0.2545, 0.3253], ["O", 0.987, 0.3666, 0.9301], ["O", 0.1852, 0.1167, 0.7831], ["Ta", 0.2375, 0.547, 0.5273], ["O", 0.2939, 0.5085, 0.1999], ["O", 0.0988, 0.6342, 0.5443], ["O", 0.8957, 0.0126, 0.091], ["O", 0.7755, 0.345, 0.2353], ["O", 0.6344, 0.0886, 0.7281], ["O", 0.459, 0.1719, 0.862], ["Ta", 0.198, 0.2798, 0.6966], ["O", 0.9014, 0.9579, 0.3388], ["Ta", 0.8046, 0.4075, 0.6569], ["O", 0.3844, 0.3373, 0.0309], ["O", 0.3989, 0.4701, 0.5556], ["O", 0.0632, 0.2212, 0.6366], ["O", 0.7997, 0.5785, 0.9042], ["Ta", 0.6134, 0.1146, 0.3939], ["Ta", 0.7589, 0.6892, 0.3479], ["O", 0.9885, 0.7299, 0.7422], ["O", 0.5034, 0.6033, 0.0654], ["Ta", 0.5105, 0.4728, 0.6561], ["Ta", 0.4994, 0.1645, 0.6834], ["O", 0.9533, 0.8267, 0.5445], ["Ta", 0.1262, 0.4855, 0.2457], ["O", 0.5239, 0.0159, 0.3228], ["O", 0.5682, 0.2065, 0.0845], ["Ta", 0.6284, 0.3166, 0.1759], ["O", 0.0801, 0.6182, 0.2059], ["O", 0.7647, 0.8068, 0.855], ["Ta", 0.1202, 0.3028, 0.9815], ["O", 0.8323, 0.2602, 0.602], ["O", 0.6804, 0.4097, 0.0385], ["O", 0.9727, 0.0558, 0.5254], ["O", 0.7877, 0.5576, 0.2702], ["O", 0.9332, 0.1377, 0.8073], ["Ta", 0.6355, 0.7503, 0.5919], ["Ta", 0.3189, 0.6228, 0.824], ["O", 0.8185, 0.247, 0.0051], ["O", 0.6518, 0.9431, 0.1511], ["Si", 0.7912, 0.7065, 0.9464], ["O", 0.919, 0.5084, 0.6345], ["Ta", 0.0366, 0.777, 0.8749], ["Ta", 0.885, 0.1182, 0.9618], ["O", 0.88, 0.6502, 0.4417], ["Si", 0.5726, 0.7066, 0.1096], ["Ta", 0.1816, 0.0467, 0.915], ["Ta", 0.8011, 0.9645, 0.2102], ["O", 0.891, 0.4741, 0.0938], ["O", 0.6743, 0.4645, 0.5947], ["O", 0.8328, 0.9877, 0.6818], ["O", 0.1882, 0.413, 0.6136], ["Ta", 0.7114, 0.9532, 0.7912], ["O", 0.4926, 0.8166, 0.0812], ["O", 0.9242, 0.7314, 0.9821], ["Ta", 0.9276, 0.1395, 0.6481], ["O", 0.1848, 0.4864, 0.3961], ["O", 0.8028, 0.8018, 0.2445], ["O", 0.7822, 0.3835, 0.8075], ["O", 0.0652, 0.9323, 0.897], ["Si", 0.8608, 0.4488, 0.2259], ["O", 0.7354, 0.0937, 0.2699], ["O", 0.4353, 0.5052, 0.7932], ["O", 0.5123, 0.4192, 0.1909], ["O", 0.2594, 0.6082, 0.6862], ["O", 0.5859, 0.7028, 0.2473], ["O", 0.5439, 0.3162, 0.6934], ["O", 0.5635, 0.946, 0.8936], ["O", 0.1749, 0.7051, 0.886], ["O", 0.6986, 0.7114, 0.0497], ["O", 0.7345, 0.0582, 0.4866], ["O", 0.4075, 0.84, 0.2882], ["O", 0.6215, 0.6564, 0.4422], ["O", 0.5252, 0.1485, 0.5286]]}, "run_times": ["r²SCAN and HSE06 on the channel's crystal in our DFT code (4 atoms): 11 s on 16 vCPUs (Intel Xeon).", "melt, quench and vibrations of the glass with PET-MAD, 6 runs (100 atoms): 1,555 to 1,980 s each on 4 vCPUs (AMD EPYC).", "r²SCAN relaxation of the glass in our DFT code, 6 runs (100 atoms): 198 to 371 s each on 16 vCPUs (AMD EPYC, Intel Xeon).", "levels of the glass in our DFT code, once with HSE06 and twice with dielectric-dependent PBE0, 6 runs (100 atoms): 230 to 503 s each on 16 vCPUs (AMD EPYC, Intel Xeon).", "melt and quench of the insulator on the channel with PET-MAD, 10 runs (284 atoms): 719 to 1,578 s each on 16 vCPUs (AMD EPYC, Intel Xeon).", "r²SCAN relaxation of the stack in our DFT code, 10 runs (374 atoms): 384 to 669 s each on 16 vCPUs (AMD EPYC, Intel Xeon)."]}